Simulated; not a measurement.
{"formula": "NaBaPO4", "space_group": "P3m1", "property": "electric field gradients and quadrupole couplings", "method": {"name": "r²SCAN", "program": "dft", "known_error": "In our tests on 74 crystals, 83 quadrupole couplings of various elements lay typically 10% from the measured ones, and within 25% four times in five, though small ones can be far off."}, "notes": ["The gradients are for atoms at rest. Vzz is the tensor's principal value of largest size. A coupling is the size of eQVzz/h, for the isotope's tabulated quadrupole moment Q (Stone, IAEA, INDC(NDS)-0833, 2021). A site's number counts its element's sites in the structure's order.", "The remaining notes are on the crystal's structure and ground state.", "The gap in r²SCAN is typically 20 to 30% too narrow, by our tests."], "caution": "The crystal's structure or ground state is in some doubt; see the notes after the results.", "structure": {"cell": {"a": 5.598, "c": 7.278}, "sites": [["Na", "1a", 0, 0, 0], ["Na", "1b", "1/3", "2/3", 0.1913], ["Ba", "1a", 0, 0, 0.4826], ["Ba", "1c", "2/3", "1/3", 0.8419], ["P", "1b", "1/3", "2/3", 0.7089], ["P", "1c", "2/3", "1/3", 0.2739], ["O", "1b", "1/3", "2/3", 0.4994], ["O", "1c", "2/3", "1/3", 0.4844], ["O", "3d", 0.1838, 0.8162, 0.7853], ["O", "3d", 0.8153, 0.1847, 0.1958]], "relaxed_in": "r²SCAN", "starting_structure": "a calculated one from the Materials Project"}, "values": {"sites": {"Na1": {"Vzz_1e21_V_per_m2": -0.48, "asymmetry": 0.0, "Vzz_axis": "along c", "isotope": "23Na", "quadrupole_coupling_size_MHz": 1.21, "highest_NQR_line_MHz": 0.606}, "Na2": {"Vzz_1e21_V_per_m2": -0.51, "asymmetry": 0.0, "Vzz_axis": "along c (towards a neighbouring O)", "isotope": "23Na", "quadrupole_coupling_size_MHz": 1.28, "highest_NQR_line_MHz": 0.638}, "Ba1": {"Vzz_1e21_V_per_m2": -13.6, "asymmetry": 0.0, "isotope": "137Ba", "quadrupole_coupling_size_MHz": 77.7, "highest_NQR_line_MHz": 38.9}, "Ba2": {"Vzz_1e21_V_per_m2": -1.36, "asymmetry": 0.0, "isotope": "137Ba", "quadrupole_coupling_size_MHz": 7.74, "highest_NQR_line_MHz": 3.87}, "P1": {"Vzz_1e21_V_per_m2": -1.56, "asymmetry": 0.0}, "P2": {"Vzz_1e21_V_per_m2": -1.13, "asymmetry": 0.0}, "O1": {"Vzz_1e21_V_per_m2": 7.92, "asymmetry": 0.0, "isotope": "17O", "quadrupole_coupling_size_MHz": 4.9, "highest_NQR_line_MHz": 1.47}, "O2": {"Vzz_1e21_V_per_m2": 7.73, "asymmetry": 0.0, "isotope": "17O", "quadrupole_coupling_size_MHz": 4.79, "highest_NQR_line_MHz": 1.44}, "O3": {"Vzz_1e21_V_per_m2": 7.46, "asymmetry": 0.12, "isotope": "17O", "quadrupole_coupling_size_MHz": 4.62, "highest_NQR_line_MHz": 1.38}, "O4": {"Vzz_1e21_V_per_m2": 7.47, "asymmetry": 0.07, "isotope": "17O", "quadrupole_coupling_size_MHz": 4.62, "highest_NQR_line_MHz": 1.39}}}, "ground_state": {"method": "r²SCAN", "program": "dft", "energy_above_hull_meV_per_atom": 0, "magnetic_order": "none"}, "notes_on_the_results": {"notes": ["The remaining notes are on the crystal's structure and ground state.", "Learned potentials relaxed some other structures of this formula and put them higher, and DFT didn't calculate them, so one may still be lower."]}, "run_times": {"this_property": ["r²SCAN single point with electric field gradients (14 atoms, 240 k-points): 29 s on 4 vCPUs (Intel Xeon)."]}}